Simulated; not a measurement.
{"formula": "BaIn7Sn5", "space_group": "Imm2", "property": "orbital make-up of the electronic states", "method": {"name": "r²SCAN, with Löwdin's projections of the states", "program": "our DFT code", "known_error": "In our tests on 61 crystals, our DFT code and VASP agreed within 0.05 eV on a centre and 1 point on a share nine times in ten, but another choice of orbitals often changes a share by 10 to 60% of itself, and typically moves a centre by 0.1 eV, or by 0.3 for an early metal's d and 0.7 for a metal's p."}, "notes": ["Our DFT code projects the states on free atoms' orbitals, made orthogonal by Löwdin's method, and our own script averages over energy, so counts and shares are approximate.", "A shell's centre is the mean energy of the middle 80% of its filled states, over all its element's atoms, and its marks are the means around their 10% and 90% points. Its count includes its share of the bonds, so a formally empty shell has one too.", "Energies are from the Fermi level, and states are counted down to −17 eV. A shell may have gaps between its marks, so its centre is a mean and needn't be a level. Weight in a distant band can pull a mark far out, and the centre too.", "Densities of states are of both spins, and are converged to about 5%, except beside narrow peaks and in dips. Those at the Fermi level are averaged over about 0.1 eV, so beside a steep edge they take in its tail.", "The rest of the states lies in shells that aren't named, such as most elements' outer s, or in no orbital, as between the atoms. Most metals' empty p shells aren't projected on, so their neighbours' counts and shares take in part of that weight.", "The empty d shell of Ba is projected on for the shares, and not for the counts.", "The d shell of Ba is wide enough to take in part of the neighbours' states, so its weight at the Fermi level can be too high.", "These states are calculated without spin–orbit coupling, which would split Ba 5p, In 5p and Sn 5p.", "The remaining notes are on the crystal's structure and ground state.", "r²SCAN puts grey tin, the reference for Sn, about 0.1 eV per atom too far below white tin, the metal (against the real difference in Mehl et al., arXiv:2010.07168). So a metal's formation energy can be about 0.1 eV too high for each Sn atom, as our fit to measured intermetallics also finds, with a wide scatter. That changes its energy above the hull only where elemental Sn is a competing phase."], "structure": {"cell": {"a": 6.953, "b": 10.403, "c": 10.513}, "sites": [["Ba", "2a", 0, 0, 0], ["In", "2a", 0, 0, 0.357], ["In", "2a", 0, 0, 0.6499], ["In", "2b", 0, 0.5, 0.7285], ["In", "4d", 0, 0.277, 0.5125], ["In", "4d", 0, 0.3543, 1.0106], ["Sn", "2b", 0, 0.5, 0.3175], ["Sn", "8e", 0.2437, 0.2509, 0.2562]], "relaxed_in": "r²SCAN", "starting_structure": "a calculated one from the Alexandria database"}, "values": {"filled_shells": {"Ba 5p": {"electrons_per_atom": 6.0, "centre_eV": -14.47, "lower_mark_eV": -14.6, "upper_mark_eV": -14.4}, "In 5s": {"electrons_per_atom": 1.4, "centre_eV": -4.6, "lower_mark_eV": -8.4, "upper_mark_eV": -1.0}, "In 5p": {"electrons_per_atom": 1.8, "centre_eV": -3.54, "lower_mark_eV": -8.6, "upper_mark_eV": -0.6}, "Sn 5s": {"electrons_per_atom": 1.6, "centre_eV": -6.62, "lower_mark_eV": -9.8, "upper_mark_eV": -1.8}, "Sn 5p": {"electrons_per_atom": 2.5, "centre_eV": -3.06, "lower_mark_eV": -7.5, "upper_mark_eV": -0.6}}, "states_at_the_fermi_level_per_eV_per_atom": 0.45, "mean_states_per_eV_per_atom_in_ranges_from_the_fermi_level": {"−1.5 to 0 eV": 0.48, "−0.3 to 0 eV": 0.47, "0 to 0.3 eV": 0.43, "0 to 1.5 eV": 0.51}, "shares_at_the_fermi_level_percent": {"In 5p": 34, "Sn 5p": 32, "In 5s": 15, "Sn 5s": 8, "Ba 5d": 7, "the rest": 4}, "states_at_the_fermi_level_per_eV_per_atom_of_its_element": {"Ba 5d": 0.39, "In 5s": 0.13, "In 5p": 0.28, "Sn 5s": 0.094, "Sn 5p": 0.38}}, "ground_state": {"method": "r²SCAN", "program": "our DFT code", "energy_above_hull_meV_per_atom": 140, "magnetic_order": "none"}, "notes_on_the_results": {"notes": ["Within 1.5 eV of the Fermi level the density of states, per eV and atom and averaged over about 0.1 eV, is highest (0.58) at +1.35 eV. Within 1.5 eV of the Fermi level it is lowest (0.40) at +0.20 eV."]}, "run_times": {"this_property": ["Our DFT code, r²SCAN single point with density of states, 2 runs (13 atoms, 6×6×6 k-mesh, 12×12×12 k-mesh for the density of states): 98 s to 5.2 min each on 16 vCPUs.", "Of these, the runs added for the analysis of the shells (methods run: r²SCAN) used 26 vCPU-minutes.", "Of these, the runs added for the analysis of the Fermi level (methods run: r²SCAN) used 84 vCPU-minutes.", "A calculation may also rest on runs that weren't added for it."]}}